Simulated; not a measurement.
{"formula": "RbCdBr3", "space_group": "Pnma", "property": "orbital make-up of the electronic states", "method": {"name": "r²SCAN+rVV10, with Löwdin's projections of the states", "program": "our DFT code", "known_error": "In our tests on 61 crystals, our DFT code and VASP agreed within 0.05 eV on a centre and 1 point on a share nine times in ten, but another choice of orbitals often changes a share by 10 to 60% of itself, and typically moves a centre by 0.1 eV, or by 0.3 for an early metal's d and 0.7 for a metal's p."}, "notes": ["Our DFT code projects the states on free atoms' orbitals, made orthogonal by Löwdin's method, and our own script averages over energy, so counts and shares are approximate.", "A shell's centre is the mean energy of the middle 80% of its filled states, over all its element's atoms, and its marks are the means around their 10% and 90% points. Its count includes its share of the bonds, so a formally empty shell has one too.", "In our tests against measurement (in arXiv:1505.05245 and arXiv:2007.11150), r²SCAN put the d states of Zn and Cd 1.6 to 3.2 eV too high.", "Energies are from the valence-band top, and states are counted down to −17 eV. A shell may have gaps between its marks, so its centre is a mean and needn't be a level. Weight in a distant band can pull a mark far out, and the centre too.", "The shares of the highest filled and the lowest empty state are means over any states that are degenerate with them. Those within 0.3 eV can differ, since a flatter band nearby can outweigh that state.", "These states are calculated without spin–orbit coupling, which would split Br 4p and Rb 4p.", "The remaining notes are on the crystal's structure and ground state.", "The gap of a halide in r²SCAN+rVV10 is typically 25 to 35% too narrow, by our tests."], "caution": "Some of these results are doubtful; see the notes after them.", "values": {"filled_shells": {"Rb 4p": {"electrons_per_atom": 6.0, "centre_eV": -9.03, "lower_mark_eV": -9.2, "upper_mark_eV": -9.0}, "Cd 4d": {"electrons_per_atom": 10.0, "centre_eV": -7.0, "lower_mark_eV": -7.2, "upper_mark_eV": -6.9}, "Br 4p": {"electrons_per_atom": 5.7, "centre_eV": -1.19, "lower_mark_eV": -2.9, "upper_mark_eV": -0.3}}, "shares_within_0.3_eV_of_the_valence_band_top_percent": {"Br 4p": 97, "Cd 4d": 2, "the rest": 1}, "shares_within_0.3_eV_of_the_conduction_band_bottom_percent": {"Br 4p": 18, "the rest": 82}, "shares_of_the_highest_filled_state_percent": {"Br 4p": 98, "Cd 4d": 2, "the rest": 1}, "shares_of_the_lowest_empty_state_percent": {"Br 4p": 14, "the rest": 86}}, "structure": {"cell": {"a": 9.397, "b": 4.197, "c": 15.585}, "sites": [["Rb", "4c", 0.0719, 0.25, 0.1733], ["Cd", "4c", 0.3358, 0.25, 0.9433], ["Br", "4c", 0.2133, 0.25, 0.7893], ["Br", "4c", 0.3324, 0.25, 0.5047], ["Br", "4c", 0.4722, 0.25, 0.1031]], "relaxed_in": "r²SCAN+rVV10", "starting_structure": "a calculated one from the Materials Project"}, "ground_state": {"method": "r²SCAN+rVV10", "program": "our DFT code", "energy_above_hull_meV_per_atom": 0, "magnetic_order": "none"}, "notes_on_the_results": {"notes": ["The highest energy at which Rb 4p holds most of the states is −8.89 eV, and the next band begins 1.65 eV above that.", "The rest of the states lies in shells that aren't named, such as most elements' outer s, or in no orbital, as between the atoms. At the conduction-band bottom it is so large that the named shells are a poor description. Most metals' empty p shells aren't projected on, so their neighbours' counts and shares take in part of that weight.", "The remaining notes are on the crystal's structure and ground state.", "Learned potentials relaxed some other structures of this formula and put them higher, and DFT didn't calculate them, so one may still be lower."]}, "run_times": {"this_property": ["Our DFT code, r²SCAN+rVV10 single point with density of states (20 atoms, 54 k-points, 312-point k-mesh for the density of states): 47 s on 16 vCPUs (AMD EPYC)."]}}